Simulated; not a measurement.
{"series": "Fluorite oxides with 2 Al on cation sites and 1 anion vacancy, in a cell of 32 formula units, as a (001) film at -2% strain", "what_changes": "the host", "about": "These values are gathered from the members' own records, and the series may have further members that aren't given here. A pair of members is compared in the methods that have both. The methods disagree on it if two put it in opposite orders, each by more than any stated margin, and it's otherwise too close to tell if one is within that margin. Signs are counted likewise. A percentage is null where the mean size is within the margin. Agreement between methods doesn't show that they're right.", "quantities": [{"quantity": "the monoclinic (P2₁/c) phase's energy over that of the polar phase in the film's named orientation, in meV per formula unit", "methods_and_checks": ["DFT, from structures that the learned potential PET-MAD proposed. Each semilocal functional has its own relaxations, and any other method is a single point on those of r²SCAN+rVV10. A film is a bulk cell, strained from its own composition's stress-free polar phase. This phase takes its lowest orientation on that plane in r²SCAN+rVV10, while the polar one that it's set against isn't turned. The other methods mostly keep that orientation, which needn't be their lowest. The nearest checks against measurements follow, for r²SCAN+rVV10. The tetragonal phase's energy over the monoclinic's at 0 K, against the heats of that change in hot HfO2 and ZrO2: 28% too high on 2 values (mark 30%); the change is 98% off. This missed our marks. Whether the dopants with which one lab found a high remanent polarisation (Y, La, Sr, Ba, Nd, Sm and Er) favour polar over monoclinic HfO2, at 6.25%, more than those with a low one (Al, Ga, In, Mg, Co and Ni): 42 of 42 pairs go the right way. This met our marks. The order within either group wasn't tested. Which way HfO2's phases move with more Y, Sr, Ba, Mg or Ce, against experiment: 5 of 6 go the right way. This met our marks. The wrong one is Mg's."], "members": [{"member": "Hf0.5Zr0.5O2", "r²SCAN+rVV10": -23.8, "r²SCAN": -38.5, "PBEsol": -39.0, "LDA": -26.1, "HSE06": -46.3}, {"member": "HfO2", "r²SCAN+rVV10": -32.2, "r²SCAN": -47.0, "PBEsol": -46.2, "LDA": -35.3, "HSE06": -52.4}, {"member": "ZrO2", "r²SCAN+rVV10": -17.5, "r²SCAN": -33.0, "PBEsol": -33.3, "LDA": -17.9, "HSE06": -42.1}], "agreement": {"margin": 2.0, "all methods": {"on_each_member's_sign": {"agree": 3, "disagree": 0}, "on_each_pair's_order": {"agree": 3, "disagree": 0}}, "r²SCAN against r²SCAN+rVV10": {"on_each_member's_sign": {"agree": 3, "disagree": 0}, "on_each_pair's_order": {"agree": 3, "disagree": 0}, "mean_difference": -15.0, "mean_absolute_difference_as_percent_of_the_mean_size": 61.2, "mean_absolute_difference_in_changes_between_members_as_percent_of_their_mean_size": 5.4}, "PBEsol against r²SCAN+rVV10": {"on_each_member's_sign": {"agree": 3, "disagree": 0}, "on_each_pair's_order": {"agree": 3, "disagree": 0}, "mean_difference": -15.0, "mean_absolute_difference_as_percent_of_the_mean_size": 61.2, "mean_absolute_difference_in_changes_between_members_as_percent_of_their_mean_size": 12.2}, "LDA against r²SCAN+rVV10": {"on_each_member's_sign": {"agree": 3, "disagree": 0}, "on_each_pair's_order": {"agree": 3, "disagree": 0}, "mean_difference": -1.93, "mean_absolute_difference_as_percent_of_the_mean_size": 7.9, "mean_absolute_difference_in_changes_between_members_as_percent_of_their_mean_size": 18.4}, "HSE06 against r²SCAN+rVV10": {"on_each_member's_sign": {"agree": 3, "disagree": 0}, "on_each_pair's_order": {"agree": 3, "disagree": 0}, "mean_difference": -22.4, "mean_absolute_difference_as_percent_of_the_mean_size": 91.6, "mean_absolute_difference_in_changes_between_members_as_percent_of_their_mean_size": 29.9}}}, {"quantity": "the tetragonal (P4₂/nmc) phase's energy over that of the polar phase in the film's named orientation, in meV per formula unit", "methods_and_checks": ["DFT, from structures that the learned potential PET-MAD proposed. Each semilocal functional has its own relaxations, and any other method is a single point on those of r²SCAN+rVV10. A film is a bulk cell, strained from its own composition's stress-free polar phase. This phase takes its lowest orientation on that plane in r²SCAN+rVV10, while the polar one that it's set against isn't turned. The other methods mostly keep that orientation, which needn't be their lowest. The nearest checks against measurements follow, for r²SCAN+rVV10. The tetragonal phase's energy over the monoclinic's at 0 K, against the heats of that change in hot HfO2 and ZrO2: 28% too high on 2 values (mark 30%); the change is 98% off. This missed our marks. Whether the dopants with which one lab found a high remanent polarisation (Y, La, Sr, Ba, Nd, Sm and Er) favour polar over monoclinic HfO2, at 6.25%, more than those with a low one (Al, Ga, In, Mg, Co and Ni): 42 of 42 pairs go the right way. This met our marks. The order within either group wasn't tested. Which way HfO2's phases move with more Y, Sr, Ba, Mg or Ce, against experiment: 5 of 6 go the right way. This met our marks. The wrong one is Mg's."], "members": [{"member": "Hf0.5Zr0.5O2", "r²SCAN+rVV10": 11.5, "r²SCAN": 14.4, "PBEsol": 10.9, "LDA": -2.9, "HSE06": 11.1}, {"member": "HfO2", "note": "Its own record lists a doubt. The cell that is listed as tetragonal is so only on average. It has distorted with the cell's own period, and only 38% of the Hf and Zr that could have eight bonds keep them. An undistorted tetragonal phase would lie higher.", "r²SCAN+rVV10": 16.1, "r²SCAN": 16.3, "PBEsol": 16.0, "LDA": 12.2, "HSE06": 5.1}, {"member": "ZrO2", "r²SCAN+rVV10": -9.0, "r²SCAN": -4.5, "PBEsol": -8.3, "LDA": -25.7, "HSE06": -5.2}], "agreement": {"margin": 2.0, "all methods": {"on_each_member's_sign": {"agree": 2, "disagree": 1}, "on_each_pair's_order": {"agree": 2, "disagree": 1}}, "r²SCAN against r²SCAN+rVV10": {"on_each_member's_sign": {"agree": 3, "disagree": 0}, "on_each_pair's_order": {"agree": 2, "disagree": 0, "too_close_to_tell": 1}, "mean_difference": 2.53, "mean_absolute_difference_as_percent_of_the_mean_size": 20.8, "mean_absolute_difference_in_changes_between_members_as_percent_of_their_mean_size": 17.1}, "PBEsol against r²SCAN+rVV10": {"on_each_member's_sign": {"agree": 3, "disagree": 0}, "on_each_pair's_order": {"agree": 3, "disagree": 0}, "mean_difference": 0.0, "mean_absolute_difference_as_percent_of_the_mean_size": 3.8, "mean_absolute_difference_in_changes_between_members_as_percent_of_their_mean_size": 5.2}, "LDA against r²SCAN+rVV10": {"on_each_member's_sign": {"agree": 2, "disagree": 1}, "on_each_pair's_order": {"agree": 3, "disagree": 0}, "mean_difference": -11.7, "mean_absolute_difference_as_percent_of_the_mean_size": 95.6, "mean_absolute_difference_in_changes_between_members_as_percent_of_their_mean_size": 51.0}, "HSE06 against r²SCAN+rVV10": {"on_each_member's_sign": {"agree": 3, "disagree": 0}, "on_each_pair's_order": {"agree": 2, "disagree": 1}, "mean_difference": -2.53, "mean_absolute_difference_as_percent_of_the_mean_size": 41.5, "mean_absolute_difference_in_changes_between_members_as_percent_of_their_mean_size": 59.0}}}, {"quantity": "the best-oriented polar phase's energy over that of the polar phase in the film's named orientation, in meV per formula unit", "methods_and_checks": ["DFT, from structures that the learned potential PET-MAD proposed. Each semilocal functional has its own relaxations, and any other method is a single point on those of r²SCAN+rVV10. A film is a bulk cell, strained from its own composition's stress-free polar phase. This phase takes its lowest orientation on that plane in r²SCAN+rVV10, while the polar one that it's set against isn't turned. The other methods mostly keep that orientation, which needn't be their lowest. The nearest checks against measurements follow, for r²SCAN+rVV10. The tetragonal phase's energy over the monoclinic's at 0 K, against the heats of that change in hot HfO2 and ZrO2: 28% too high on 2 values (mark 30%); the change is 98% off. This missed our marks. Whether the dopants with which one lab found a high remanent polarisation (Y, La, Sr, Ba, Nd, Sm and Er) favour polar over monoclinic HfO2, at 6.25%, more than those with a low one (Al, Ga, In, Mg, Co and Ni): 42 of 42 pairs go the right way. This met our marks. The order within either group wasn't tested. Which way HfO2's phases move with more Y, Sr, Ba, Mg or Ce, against experiment: 5 of 6 go the right way. This met our marks. The wrong one is Mg's."], "members": [{"member": "Hf0.5Zr0.5O2", "r²SCAN+rVV10": -18.9, "r²SCAN": -16.7, "PBEsol": -18.5, "LDA": -21.5, "HSE06": -23.4}, {"member": "HfO2", "r²SCAN+rVV10": -18.4, "r²SCAN": -16.1, "PBEsol": -18.2, "LDA": -20.7, "HSE06": -29.5}, {"member": "ZrO2", "r²SCAN+rVV10": -18.0, "r²SCAN": -16.1, "PBEsol": -18.0, "LDA": -20.7, "HSE06": -17.0}], "agreement": {"margin": 2.0, "all methods": {"on_each_member's_sign": {"agree": 3, "disagree": 0}, "on_each_pair's_order": {"agree": 0, "disagree": 0, "too_close_to_tell": 3}}, "r²SCAN against r²SCAN+rVV10": {"on_each_member's_sign": {"agree": 3, "disagree": 0}, "on_each_pair's_order": {"agree": 0, "disagree": 0, "too_close_to_tell": 3}, "mean_difference": 2.13, "mean_absolute_difference_as_percent_of_the_mean_size": 11.6, "mean_absolute_difference_in_changes_between_members_as_percent_of_their_mean_size": null}, "PBEsol against r²SCAN+rVV10": {"on_each_member's_sign": {"agree": 3, "disagree": 0}, "on_each_pair's_order": {"agree": 0, "disagree": 0, "too_close_to_tell": 3}, "mean_difference": 0.2, "mean_absolute_difference_as_percent_of_the_mean_size": 1.1, "mean_absolute_difference_in_changes_between_members_as_percent_of_their_mean_size": null}, "LDA against r²SCAN+rVV10": {"on_each_member's_sign": {"agree": 3, "disagree": 0}, "on_each_pair's_order": {"agree": 0, "disagree": 0, "too_close_to_tell": 3}, "mean_difference": -2.53, "mean_absolute_difference_as_percent_of_the_mean_size": 13.7, "mean_absolute_difference_in_changes_between_members_as_percent_of_their_mean_size": null}, "HSE06 against r²SCAN+rVV10": {"on_each_member's_sign": {"agree": 3, "disagree": 0}, "on_each_pair's_order": {"agree": 0, "disagree": 0, "too_close_to_tell": 3}, "mean_difference": -4.87, "mean_absolute_difference_as_percent_of_the_mean_size": 30.0, "mean_absolute_difference_in_changes_between_members_as_percent_of_their_mean_size": null}}}, {"quantity": "the polar phase's gap, in eV", "methods_and_checks": ["DFT, from structures that the learned potential PET-MAD proposed. Each semilocal functional has its own relaxations, and any other method is a single point on those of r²SCAN+rVV10. A film is a bulk cell, strained from its own composition's stress-free polar phase. The gap counts a defect's level. The nearest checks against measurements follow. The HSE06 gap, against a film of Hf0.5Zr0.5O2: 6% too high on 1 value (mark 10%). This met our marks."], "members": [{"member": "Hf0.5Zr0.5O2", "r²SCAN+rVV10": 4.14, "r²SCAN": 4.15, "PBEsol": 3.67, "LDA": 3.67, "HSE06": 5.27}, {"member": "HfO2", "r²SCAN+rVV10": 4.35, "r²SCAN": 4.37, "PBEsol": 3.84, "LDA": 3.85, "HSE06": 5.5}, {"member": "ZrO2", "r²SCAN+rVV10": 4.08, "r²SCAN": 4.1, "PBEsol": 3.61, "LDA": 3.6, "HSE06": 5.2}], "agreement": {"margin": 0.03, "all methods": {"on_each_member's_sign": {"agree": 3, "disagree": 0}, "on_each_pair's_order": {"agree": 3, "disagree": 0}}, "r²SCAN against r²SCAN+rVV10": {"on_each_member's_sign": {"agree": 3, "disagree": 0}, "on_each_pair's_order": {"agree": 3, "disagree": 0}, "mean_difference": 0.0167, "mean_absolute_difference_as_percent_of_the_mean_size": 0.4, "mean_absolute_difference_in_changes_between_members_as_percent_of_their_mean_size": 3.7}, "PBEsol against r²SCAN+rVV10": {"on_each_member's_sign": {"agree": 3, "disagree": 0}, "on_each_pair's_order": {"agree": 3, "disagree": 0}, "mean_difference": -0.483, "mean_absolute_difference_as_percent_of_the_mean_size": 11.5, "mean_absolute_difference_in_changes_between_members_as_percent_of_their_mean_size": 14.8}, "LDA against r²SCAN+rVV10": {"on_each_member's_sign": {"agree": 3, "disagree": 0}, "on_each_pair's_order": {"agree": 3, "disagree": 0}, "mean_difference": -0.483, "mean_absolute_difference_as_percent_of_the_mean_size": 11.5, "mean_absolute_difference_in_changes_between_members_as_percent_of_their_mean_size": 11.1}, "HSE06 against r²SCAN+rVV10": {"on_each_member's_sign": {"agree": 3, "disagree": 0}, "on_each_pair's_order": {"agree": 3, "disagree": 0}, "mean_difference": 1.13, "mean_absolute_difference_as_percent_of_the_mean_size": 27.0, "mean_absolute_difference_in_changes_between_members_as_percent_of_their_mean_size": 11.1}}}, {"quantity": "the barrier to uniform reversal by the tetragonal structure, in meV per formula unit", "methods_and_checks": ["DFT, from structures that the learned potential PET-MAD proposed. Each semilocal functional has its own relaxations, and any other method is a single point on those of r²SCAN+rVV10. A film is a bulk cell, strained from its own composition's stress-free polar phase. A barrier is its top over the starting state, so it leaves out the larger climb from any lower structure on the way. Barriers have no measured values. The nearest checks against measurements follow, for r²SCAN+rVV10. The steepest slope of a uniform reversal's energy against its polarisation, on the route where it's least, against the coercive fields along c of (111) HfO2 films with Ce, Y or Zr: 7.7 times as large on 5 values (mark 50%). This missed our marks. Films switch by nuclei and moving walls."], "members": [{"member": "Hf0.5Zr0.5O2", "r²SCAN+rVV10": 61.2, "r²SCAN": 60.6, "PBEsol": 55.6, "LDA": 56.6, "HSE06": 55.8}, {"member": "HfO2", "r²SCAN+rVV10": 73.1, "r²SCAN": 74.6, "PBEsol": 66.9, "LDA": 68.5, "HSE06": 67.1}, {"member": "ZrO2", "r²SCAN+rVV10": 51.2, "r²SCAN": 48.4, "PBEsol": 46.5, "LDA": 47.9, "HSE06": 45.8}], "agreement": {"margin": 2.0, "all methods": {"on_each_member's_sign": {"agree": 3, "disagree": 0}, "on_each_pair's_order": {"agree": 3, "disagree": 0}}, "r²SCAN against r²SCAN+rVV10": {"on_each_member's_sign": {"agree": 3, "disagree": 0}, "on_each_pair's_order": {"agree": 3, "disagree": 0}, "mean_difference": -0.633, "mean_absolute_difference_as_percent_of_the_mean_size": 2.6, "mean_absolute_difference_in_changes_between_members_as_percent_of_their_mean_size": 19.6}, "PBEsol against r²SCAN+rVV10": {"on_each_member's_sign": {"agree": 3, "disagree": 0}, "on_each_pair's_order": {"agree": 3, "disagree": 0}, "mean_difference": -5.5, "mean_absolute_difference_as_percent_of_the_mean_size": 8.9, "mean_absolute_difference_in_changes_between_members_as_percent_of_their_mean_size": 6.8}, "LDA against r²SCAN+rVV10": {"on_each_member's_sign": {"agree": 3, "disagree": 0}, "on_each_pair's_order": {"agree": 3, "disagree": 0}, "mean_difference": -4.17, "mean_absolute_difference_as_percent_of_the_mean_size": 6.7, "mean_absolute_difference_in_changes_between_members_as_percent_of_their_mean_size": 5.9}, "HSE06 against r²SCAN+rVV10": {"on_each_member's_sign": {"agree": 3, "disagree": 0}, "on_each_pair's_order": {"agree": 3, "disagree": 0}, "mean_difference": -5.6, "mean_absolute_difference_as_percent_of_the_mean_size": 9.1, "mean_absolute_difference_in_changes_between_members_as_percent_of_their_mean_size": 2.7}}}, {"quantity": "the barrier to uniform reversal across the cation planes, in meV per formula unit", "methods_and_checks": ["DFT, from structures that the learned potential PET-MAD proposed. Each semilocal functional has its own relaxations, and any other method is a single point on those of r²SCAN+rVV10. A film is a bulk cell, strained from its own composition's stress-free polar phase. A barrier is its top over the starting state, so it leaves out the larger climb from any lower structure on the way. Barriers have no measured values. The nearest checks against measurements follow, for r²SCAN+rVV10. The steepest slope of a uniform reversal's energy against its polarisation, on the route where it's least, against the coercive fields along c of (111) HfO2 films with Ce, Y or Zr: 7.7 times as large on 5 values (mark 50%). This missed our marks. Films switch by nuclei and moving walls."], "members": [{"member": "Hf0.5Zr0.5O2", "r²SCAN+rVV10": 122.0, "r²SCAN": 133.0, "PBEsol": 121.7, "LDA": 119.9, "HSE06": 145.9}, {"member": "HfO2", "r²SCAN+rVV10": 135.0, "r²SCAN": 146.9, "PBEsol": 133.7, "LDA": 130.6, "HSE06": 155.1}, {"member": "ZrO2", "r²SCAN+rVV10": 116.4, "r²SCAN": 126.1, "PBEsol": 117.0, "LDA": 117.3, "HSE06": 143.5}], "agreement": {"margin": 2.0, "all methods": {"on_each_member's_sign": {"agree": 3, "disagree": 0}, "on_each_pair's_order": {"agree": 3, "disagree": 0}}, "r²SCAN against r²SCAN+rVV10": {"on_each_member's_sign": {"agree": 3, "disagree": 0}, "on_each_pair's_order": {"agree": 3, "disagree": 0}, "mean_difference": 10.9, "mean_absolute_difference_as_percent_of_the_mean_size": 8.7, "mean_absolute_difference_in_changes_between_members_as_percent_of_their_mean_size": 11.8}, "PBEsol against r²SCAN+rVV10": {"on_each_member's_sign": {"agree": 3, "disagree": 0}, "on_each_pair's_order": {"agree": 3, "disagree": 0}, "mean_difference": -0.333, "mean_absolute_difference_as_percent_of_the_mean_size": 0.6, "mean_absolute_difference_in_changes_between_members_as_percent_of_their_mean_size": 10.2}, "LDA against r²SCAN+rVV10": {"on_each_member's_sign": {"agree": 3, "disagree": 0}, "on_each_pair's_order": {"agree": 3, "disagree": 0}, "mean_difference": -1.87, "mean_absolute_difference_as_percent_of_the_mean_size": 2.0, "mean_absolute_difference_in_changes_between_members_as_percent_of_their_mean_size": 28.5}, "HSE06 against r²SCAN+rVV10": {"on_each_member's_sign": {"agree": 3, "disagree": 0}, "on_each_pair's_order": {"agree": 3, "disagree": 0}, "mean_difference": 23.7, "mean_absolute_difference_as_percent_of_the_mean_size": 19.0, "mean_absolute_difference_in_changes_between_members_as_percent_of_their_mean_size": 37.6}}}, {"quantity": "the barrier on the lowest free path found, in meV per formula unit", "methods_and_checks": ["DFT, from structures that the learned potential PET-MAD proposed. Each semilocal functional has its own relaxations, and any other method is a single point on those of r²SCAN+rVV10. A film is a bulk cell, strained from its own composition's stress-free polar phase. A barrier is its top over the starting state, so it leaves out the larger climb from any lower structure on the way. On a free path the rows of atoms needn't reverse in step, so its barrier depends on the cell's size. The main method is r²SCAN+rVV10. The other methods have only the saddle that is highest in the main one. Barriers have no measured values. The nearest checks against measurements follow, for r²SCAN+rVV10. The steepest slope of a uniform reversal's energy against its polarisation, on the route where it's least, against the coercive fields along c of (111) HfO2 films with Ce, Y or Zr: 7.7 times as large on 5 values (mark 50%). This missed our marks. Films switch by nuclei and moving walls."], "members": [{"member": "Hf0.5Zr0.5O2", "r²SCAN+rVV10": 33.0, "r²SCAN": 31.4, "PBEsol": 31.8, "LDA": 32.3, "HSE06": 29.7}, {"member": "HfO2", "note": "Its own record lists a doubt. In PET-MAD the free path passes through a structure 47 meV per formula unit below both polar states. The barrier that is given counts from the start, and the climb out of that structure is larger.", "r²SCAN+rVV10": 36.0, "r²SCAN": 37.0, "PBEsol": 34.4, "LDA": 36.0, "HSE06": 38.8}, {"member": "ZrO2", "note": "Not every route had a reversed state to search towards.", "r²SCAN+rVV10": 30.6, "r²SCAN": 29.8, "PBEsol": 28.3, "LDA": 35.5, "HSE06": 32.1}], "agreement": {"margin": 2.0, "all methods": {"on_each_member's_sign": {"agree": 3, "disagree": 0}, "on_each_pair's_order": {"agree": 1, "disagree": 1, "too_close_to_tell": 1}}, "r²SCAN against r²SCAN+rVV10": {"on_each_member's_sign": {"agree": 3, "disagree": 0}, "on_each_pair's_order": {"agree": 2, "disagree": 0, "too_close_to_tell": 1}, "mean_difference": -0.467, "mean_absolute_difference_as_percent_of_the_mean_size": 3.4, "mean_absolute_difference_in_changes_between_members_as_percent_of_their_mean_size": 48.1}, "PBEsol against r²SCAN+rVV10": {"on_each_member's_sign": {"agree": 3, "disagree": 0}, "on_each_pair's_order": {"agree": 3, "disagree": 0}, "mean_difference": -1.7, "mean_absolute_difference_as_percent_of_the_mean_size": 5.1, "mean_absolute_difference_in_changes_between_members_as_percent_of_their_mean_size": 20.4}, "LDA against r²SCAN+rVV10": {"on_each_member's_sign": {"agree": 3, "disagree": 0}, "on_each_pair's_order": {"agree": 1, "disagree": 1, "too_close_to_tell": 1}, "mean_difference": 1.4, "mean_absolute_difference_as_percent_of_the_mean_size": 5.6, "mean_absolute_difference_in_changes_between_members_as_percent_of_their_mean_size": 103.7}, "HSE06 against r²SCAN+rVV10": {"on_each_member's_sign": {"agree": 3, "disagree": 0}, "on_each_pair's_order": {"agree": 2, "disagree": 1}, "mean_difference": 0.333, "mean_absolute_difference_as_percent_of_the_mean_size": 7.6, "mean_absolute_difference_in_changes_between_members_as_percent_of_their_mean_size": 113.0}}}, {"quantity": "the polarisation that reverses by the tetragonal structure, in μC/cm²", "methods_and_checks": ["DFT, from structures that the learned potential PET-MAD proposed. Each semilocal functional has its own relaxations, and any other method is a single point on those of r²SCAN+rVV10. A film is a bulk cell, strained from its own composition's stress-free polar phase. The nearest checks against measurements follow, for r²SCAN+rVV10. The polarisation by the tetragonal route, against spontaneous ones inferred from Y-doped HfO2 films: 12% off on 3 values (mark 20%). This met our marks. That polarisation, against √3 times the remanent one of (111) HfO2 films with Ce, Y or Zr: 2.1 times as large on 5 values (mark 20%); the changes are 46% off; 2 of 2 go the right way. This missed our marks. A remanent value counts only the part of a film that is polar and switches."], "members": [{"member": "Hf0.5Zr0.5O2", "r²SCAN+rVV10": 51.5, "r²SCAN": 49.8, "PBEsol": 52.1, "LDA": 53.1}, {"member": "HfO2", "r²SCAN+rVV10": 52.0, "r²SCAN": 50.4, "PBEsol": 52.6, "LDA": 54.0}, {"member": "ZrO2", "r²SCAN+rVV10": 50.0, "r²SCAN": 48.5, "PBEsol": 50.9, "LDA": 50.5}], "agreement": {"margin": 0.3, "all methods": {"on_each_member's_sign": {"agree": 3, "disagree": 0}, "on_each_pair's_order": {"agree": 3, "disagree": 0}}, "r²SCAN against r²SCAN+rVV10": {"on_each_member's_sign": {"agree": 3, "disagree": 0}, "on_each_pair's_order": {"agree": 3, "disagree": 0}, "mean_difference": -1.6, "mean_absolute_difference_as_percent_of_the_mean_size": 3.1, "mean_absolute_difference_in_changes_between_members_as_percent_of_their_mean_size": 10.0}, "PBEsol against r²SCAN+rVV10": {"on_each_member's_sign": {"agree": 3, "disagree": 0}, "on_each_pair's_order": {"agree": 3, "disagree": 0}, "mean_difference": 0.7, "mean_absolute_difference_as_percent_of_the_mean_size": 1.4, "mean_absolute_difference_in_changes_between_members_as_percent_of_their_mean_size": 15.0}, "LDA against r²SCAN+rVV10": {"on_each_member's_sign": {"agree": 3, "disagree": 0}, "on_each_pair's_order": {"agree": 3, "disagree": 0}, "mean_difference": 1.37, "mean_absolute_difference_as_percent_of_the_mean_size": 2.7, "mean_absolute_difference_in_changes_between_members_as_percent_of_their_mean_size": 75.0}}}, {"quantity": "the polarisation that reverses across the cation planes, in μC/cm²", "methods_and_checks": ["DFT, from structures that the learned potential PET-MAD proposed. Each semilocal functional has its own relaxations, and any other method is a single point on those of r²SCAN+rVV10. A film is a bulk cell, strained from its own composition's stress-free polar phase. The nearest checks against measurements follow, for r²SCAN+rVV10. The polarisation by the tetragonal route, against spontaneous ones inferred from Y-doped HfO2 films: 12% off on 3 values (mark 20%). This met our marks. That polarisation, against √3 times the remanent one of (111) HfO2 films with Ce, Y or Zr: 2.1 times as large on 5 values (mark 20%); the changes are 46% off; 2 of 2 go the right way. This missed our marks. A remanent value counts only the part of a film that is polar and switches."], "members": [{"member": "Hf0.5Zr0.5O2", "r²SCAN+rVV10": 70.8, "r²SCAN": 71.5, "PBEsol": 70.2, "LDA": 71.4}, {"member": "HfO2", "r²SCAN+rVV10": 70.7, "r²SCAN": 71.5, "PBEsol": 70.1, "LDA": 70.8}, {"member": "ZrO2", "r²SCAN+rVV10": 66.4, "r²SCAN": 67.4, "PBEsol": 66.3, "LDA": 67.5}], "agreement": {"margin": 0.3, "all methods": {"on_each_member's_sign": {"agree": 3, "disagree": 0}, "on_each_pair's_order": {"agree": 2, "disagree": 0, "too_close_to_tell": 1}}, "r²SCAN against r²SCAN+rVV10": {"on_each_member's_sign": {"agree": 3, "disagree": 0}, "on_each_pair's_order": {"agree": 2, "disagree": 0, "too_close_to_tell": 1}, "mean_difference": 0.833, "mean_absolute_difference_as_percent_of_the_mean_size": 1.2, "mean_absolute_difference_in_changes_between_members_as_percent_of_their_mean_size": 6.8}, "PBEsol against r²SCAN+rVV10": {"on_each_member's_sign": {"agree": 3, "disagree": 0}, "on_each_pair's_order": {"agree": 2, "disagree": 0, "too_close_to_tell": 1}, "mean_difference": -0.433, "mean_absolute_difference_as_percent_of_the_mean_size": 0.6, "mean_absolute_difference_in_changes_between_members_as_percent_of_their_mean_size": 11.4}, "LDA against r²SCAN+rVV10": {"on_each_member's_sign": {"agree": 3, "disagree": 0}, "on_each_pair's_order": {"agree": 2, "disagree": 0, "too_close_to_tell": 1}, "mean_difference": 0.6, "mean_absolute_difference_as_percent_of_the_mean_size": 0.9, "mean_absolute_difference_in_changes_between_members_as_percent_of_their_mean_size": 22.7}}}]}